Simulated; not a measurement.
{"formula": "Sc2Ag8Zn", "space_group": "C2/m", "property": "orbital make-up of the electronic states", "method": {"name": "r²SCAN, with Löwdin's projections of the states", "program": "our DFT code", "known_error": "In our tests on 61 crystals, our DFT code and VASP agreed within 0.05 eV on a centre and 1 point on a share nine times in ten, but another choice of orbitals often changes a share by 10 to 60% of itself, and typically moves a centre by 0.1 eV, or by 0.3 for an early metal's d and 0.7 for a metal's p."}, "notes": ["Our DFT code projects the states on free atoms' orbitals, made orthogonal by Löwdin's method, and our own script averages over energy, so counts and shares are approximate.", "A shell's centre is the mean energy of the middle 80% of its filled states, over all its element's atoms, and its marks are the means around their 10% and 90% points. Its count includes its share of the bonds, so a formally empty shell has one too.", "In our tests against measurement (in arXiv:1505.05245 and arXiv:2007.11150), r²SCAN put the d states of Zn and Cd 1.6 to 3.2 eV too high.", "Energies are from the Fermi level, and states are counted down to −12 eV, or −17 for Sc 3d and Zn 3d. A shell may have gaps between its marks, so its centre is a mean and needn't be a level. Weight in a distant band can pull a mark far out, and the centre too.", "Densities of states are of both spins, and are converged to about 5%, except beside narrow peaks and in dips. Those at the Fermi level are averaged over about 0.1 eV, so beside a steep edge they take in its tail.", "The d shell of Sc is wide enough to take in part of the neighbours' states, so its weight in the filled states and at the Fermi level can be too high."], "caution": "Some of these results are doubtful; see the notes after them.", "structure": {"cell": {"a": 13.327, "b": 4.763, "c": 7.287, "beta": 122.1}, "sites": [["Sc", "4i", 0.2749, 0, 0.197], ["Ag", "4i", 0.0862, 0, 0.744], ["Ag", "4i", 0.181, 0, 0.4723], ["Ag", "4i", 0.3688, 0, 0.9124], ["Ag", "4i", 0.457, 0, 0.6412], ["Zn", "2a", 0, 0, 0]], "relaxed_in": "r²SCAN", "starting_structure": "a calculated one from the Alexandria database"}, "values": {"filled_shells": {"Sc 3d": {"electrons_per_atom": 1.9, "centre_eV": -2.02, "lower_mark_eV": -5.7, "upper_mark_eV": -0.2}, "Ag 4d": {"electrons_per_atom": 9.8, "centre_eV": -5.08, "lower_mark_eV": -6.2, "upper_mark_eV": -3.9}, "Zn 3d": {"electrons_per_atom": 10.0, "centre_eV": -7.54, "lower_mark_eV": -7.6, "upper_mark_eV": -6.9}}, "states_at_the_fermi_level_per_eV_per_atom": 0.39, "mean_states_per_eV_per_atom_in_ranges_from_the_fermi_level": {"−1.5 to 0 eV": 0.38, "−0.3 to 0 eV": 0.38, "0 to 0.3 eV": 0.4, "0 to 1.5 eV": 0.51}, "shares_at_the_fermi_level_percent": {"Sc 3d": 42, "Ag 4d": 7, "the rest": 50}, "states_at_the_fermi_level_per_eV_per_atom_of_its_element": {"Sc 3d": 0.89, "Ag 4d": 0.038, "Zn 3d": 0.004}}, "ground_state": {"method": "r²SCAN", "program": "our DFT code", "energy_above_hull_meV_per_atom": 73, "magnetic_order": "none"}, "notes_on_the_results": {"notes": ["Within 1.5 eV of the Fermi level the density of states, per eV and atom and averaged over about 0.1 eV, is highest (0.87) at the upper end of that range. Within 1.5 eV of the Fermi level it is lowest (0.30) at −1.40 eV.", "The rest of the states lies in shells that aren't named, such as most elements' outer s, or in no orbital, as between the atoms. At the Fermi level it is so large that the named shells are a poor description. Most metals' empty p shells aren't projected on, so their neighbours' counts and shares take in part of that weight."]}, "run_times": {"this_property": ["Our DFT code, r²SCAN single point with density of states (11 atoms, 9×9×9 k-mesh, 17×17×17 k-mesh for the density of states): 2.0 min on 16 vCPUs (AMD EPYC)."]}}